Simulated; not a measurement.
{"formula": "TaMoN", "space_group": "P4/nmm", "property": "surface energy and work function", "of": {"face": "(0 0 1)", "termination": "N, with Ta at 0.34 Å beneath it as cut"}, "method": {"name": "r²SCAN on a slab", "program": "dft", "known_error": "In our r²SCAN tests, work functions were 0.2 eV too low on average and up to 0.7 (37 faces of 16 crystals), and five elements' mean surface energies within 21% of measurement; compounds' are untested."}, "notes": ["The surface stress is rough: in our test on one face of a metal, it went from 0.8 to 1.9 N/m with the mesh and the thickness.", "The cut breaks 42.2 Ta–Ta (3.39 Å) and 21.1 Ta–N (2.26 Å) bonds per nm², for the two new faces together.", "The slab is bare and stoichiometric. A learned potential (PET-OMat) chose its cut and starting positions, from which r²SCAN relaxed it. A reconstruction may have been missed, and no other thickness was tried.", "The values leave out spin–orbit coupling."], "structure": {"origin_choice": 2, "cell": {"a": 3.077, "c": 7.814}, "sites": [["Ta", "2c", 0.25, 0.25, 0.1664], ["Mo", "2c", 0.25, 0.25, 0.597], ["N", "2c", 0.25, 0.25, 0.8768]], "relaxed_in": "r²SCAN", "starting_structure": "a measured one from the Crystallography Open Database", "slab": {"atoms": 12, "thickness_A": 15.6, "surface_cell": {"a": 3.08, "b": 3.08, "gamma": 90.0}}}, "values": {"surface_energy_J_per_m2": 1.43, "work_function_eV": 2.68, "tensile_surface_stress_averaged_over_directions_N_per_m": 4.5, "outer_atoms_move_out_from_slab_middle_A": {"N": 0.01}}, "ground_state": {"method": "r²SCAN", "program": "dft", "energy_above_hull_meV_per_atom": 19, "magnetic_order": "none"}, "run_times": {"this_property": ["The learned potential PET-OMat, screening and relaxations of candidate slabs, 3 runs (at most 112 atoms): from 27 s (1 face) to 68 s (13 faces) on 16 vCPUs (Intel Xeon), summing to 2.1 min.", "r²SCAN relaxation in a fixed cell, 5 runs (cell with vacuum): from 14 s (12 atoms, 144 k-points, 5 steps) to 20 min (60 atoms, 30 k-points, 9 steps) on 16 vCPUs (AMD EPYC), summing to 24 min.", "r²SCAN single point, 4 runs: from 7 s (6 atoms, 2,916 k-points) to 21 s (6 atoms, 2,898 k-points) on 4 vCPUs (AMD EPYC), summing to 52 s.", "r²SCAN single point, 5 runs: from 10 s (12 atoms, 1,386 k-points) to 1.9 min (60 atoms, 63 k-points, cell with vacuum) on 16 vCPUs (AMD EPYC), summing to 3.9 min.", "Together these used 8.1 vCPU-hours.", "These runs were for 5 cuts of its faces together."]}}